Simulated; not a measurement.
{"formula": "BaMo(PO4)2", "space_group": "P-1", "property": "surface energy and band edges", "of": {"face": "(0 1 2)", "termination": "O, with O at 0.38 Å and O at 0.93 Å beneath it as cut"}, "method": {"name": "r²SCAN+U (U = 2.7 eV on Mo) on a slab", "program": "dft"}, "notes": ["Those differ slightly, which adds to the error of any difference between the runs, and can by itself fail a check.", "The cut breaks 10.6 Ba–O (2.79 to 3.17 Å) and 3.5 Mo–O (2.09 Å) bonds per nm², for the two new faces together.", "In the slab, the orbitals that have a U started from the crystal's own filling. The free atoms were slightly shaken. The outer ions' other fillings weren't searched, and one may lie lower.", "The slab is bare and stoichiometric. A learned potential (PET-OMat) chose its cut and starting positions, from which r²SCAN+U relaxed it.", "The remaining notes are on the crystal's structure and ground state.", "The gap in r²SCAN+U may be too narrow, but a U on Mo or W can also open a gap in a crystal that is really a metal.", "r²SCAN+U can choose the wrong magnetic order, or give one to a crystal that really has none.", "With a U, an order of the d orbitals can distort a crystal far more than it really does."], "caution": "Some of these results are doubtful; see the notes after them.", "structure": {"cell": {"a": 4.881, "b": 4.901, "c": 7.862, "alpha": 85.58, "beta": 86.2, "gamma": 65.49}, "sites": [["Ba", "1a", 0, 0, 0], ["Mo", "1b", 0, 0, 0.5], ["P", "2i", 0.3691, 0.3729, 0.2896], ["O", "2i", 0.2295, 0.2437, 0.4383], ["O", "2i", 0.2504, 0.714, 0.3097], ["O", "2i", 0.2833, 0.7744, 0.6886], ["O", "2i", 0.3079, 0.3168, 0.1127]], "relaxed_in": "r²SCAN+U (U = 2.7 eV on Mo)", "starting_structure": "a measured one from the Crystallography Open Database", "slab": {"atoms": 96, "thickness_A": 12.1, "surface_cell": {"a": 9.76, "b": 11.63, "gamma": 96.6}}}, "values": {"surface_energy_J_per_m2": null, "ionisation_energy_eV": null, "electron_affinity_eV": null}, "ground_state": {"method": "r²SCAN+U", "program": "dft", "energy_above_hull_meV_per_atom": 0, "magnetic_order": "antiferromagnetic"}, "notes_on_the_results": {"notes": ["The slab, or the cell that it's set against, may not have kept the crystal's state of spins and orbitals. So its figures are unreliable, and none is given as a value.", "The remaining notes are on the crystal's structure and ground state.", "The crystal's relaxation began in space group C2/m with 12 atoms in the primitive cell, and didn't keep that symmetry."], "on_the_method": {"known_error": "None applies, since it gives no value."}}, "run_times": {"this_property": ["The learned potential PET-OMat, first guess at the structure, which DFT may not use (24 atoms): 17 s on 4 vCPUs (AMD EPYC).", "The learned potential PET-OMat, screening and relaxations of candidate slabs, 3 runs (at most 96 atoms): from 3.0 min (1 face) to 13 min (13 faces) on 16 vCPUs (AMD EPYC), summing to 23 min.", "r²SCAN+U relaxation in a fixed cell, 7 runs (spin-polarised): from 69 s (24 atoms, 54 k-points, 7 steps) to 5.0 min (96 atoms, 4 k-points, cell with vacuum, 8 steps) on 16 vCPUs (AMD EPYC), summing to 23 min.", "r²SCAN+U single point, 8 runs (spin-polarised): from 14 s (24 atoms, 54 k-points) to 3.9 min (120 atoms, 9 k-points, cell with vacuum) on 16 vCPUs (AMD EPYC), summing to 12 min.", "r²SCAN+U single point with band energies, 2 runs (spin-polarised): 16 s (24 atoms, 32 k-points, bands at 1 k-point) and 8.0 min (120 atoms, 9 k-points, bands at 14 k-points, cell with vacuum) on 16 vCPUs (AMD EPYC).", "HSE06 single point with band energies (24 atoms, 32 k-points, bands at 2 k-points, spin-polarised): 90 s on 16 vCPUs (AMD EPYC).", "PBEsol+U single point, 2 runs (24 atoms, 12 k-points, spin-polarised): 12 to 16 s each on 4 vCPUs (AMD EPYC).", "PBEsol+U search for the lowest filling of the orbitals (24 atoms, 12 k-points, spin-polarised, light settings): 65 s on 4 vCPUs (AMD EPYC).", "HSE06 single point with band energies (24 atoms, 32 k-points, bands at 2 k-points, spin-polarised): 13 min on 16 vCPUs (AMD EPYC).", "HSE06 single point (72 atoms, 4 k-points, spin-polarised, cell with vacuum): 75 min on 32 vCPUs (AMD EPYC).", "Together these used 62 vCPU-hours.", "These runs were for 3 cuts of its faces together."]}}